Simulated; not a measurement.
{"formula": "RbTlCdSe2", "space_group": "C2/m", "property": "electric field gradients and quadrupole couplings", "method": {"name": "r²SCAN+rVV10", "program": "dft", "known_error": "In our tests on 74 crystals, 83 quadrupole couplings of various elements lay typically 10% from the measured ones, and within 25% four times in five, though small ones can be far off."}, "notes": ["The gradients are for atoms at rest. Vzz is the tensor's principal value of largest size. A coupling is the size of eQVzz/h, for the isotope's tabulated quadrupole moment Q (Stone, IAEA, INDC(NDS)-0833, 2021). A site's number counts its element's sites in the structure's order.", "Spin–orbit coupling is left out, which can move the gradients at and beside Tl. In our tests it moved some heavy elements' by next to nothing, and Bi's in Bi₂Se₃ by over half.", "We haven't compared a gradient at Tl with measurement, so the known error doesn't cover it.", "The remaining notes are on the crystal's structure and ground state.", "The gap in r²SCAN+rVV10 is typically 20 to 30% too narrow, by our tests."], "caution": "Some of these results are doubtful; see the notes after them.", "structure": {"cell": {"a": 17.397, "b": 4.422, "c": 9.764, "beta": 120.18}, "sites": [["Rb", "4i", 0.2307, 0, 0.2377], ["Tl", "4i", 0.435, 0, 0.1028], ["Cd", "4i", 0.0703, 0, 0.4372], ["Se", "4i", 0.1125, 0, 0.7429], ["Se", "4i", 0.3755, 0, 0.6406]], "relaxed_in": "r²SCAN+rVV10", "starting_structure": "a calculated one from the Alexandria database"}, "values": {"sites": {"Rb": {"Vzz_1e21_V_per_m2": -2.08, "asymmetry": 0.69, "Vzz_axis": "at 41° to its shortest bond (to Se)", "isotope": "87Rb", "quadrupole_coupling_size_MHz": 6.72, "highest_NQR_line_MHz": 3.62}, "Tl": {"Vzz_1e21_V_per_m2": -11.8, "asymmetry": 0.66}, "Cd": {"Vzz_1e21_V_per_m2": -3.7, "asymmetry": 0.86}, "Se1": {"Vzz_1e21_V_per_m2": -9.95, "asymmetry": 0.85}, "Se2": {"Vzz_1e21_V_per_m2": 11.9, "asymmetry": 0.64}}}, "ground_state": {"method": "r²SCAN+rVV10", "program": "dft", "energy_above_hull_meV_per_atom": 29, "magnetic_order": "none"}, "notes_on_the_results": {"notes": ["Where the asymmetry is near 1, Vzz's sign and axis say little.", "The remaining notes are on the crystal's structure and ground state.", "The crystal's strongest bonds, judged by their lengths, formed layers before its relaxation, and now form a three-dimensional network."]}, "run_times": {"this_property": ["r²SCAN+rVV10 single point with electric field gradients (10 atoms, 120 k-points): 6 s on 16 vCPUs (AMD EPYC)."]}}